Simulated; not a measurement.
{"formula": "La2PdSi2", "space_group": "C2/m", "property": "plasma frequency and Fermi velocity", "method": {"name": "r²SCAN", "program": "The DFT code and BoltzTraP2 26.3.1", "known_error": "In our tests on 28 metals, its plasma frequencies missed the measured ones by 13% in the median and were mostly too high, most of all in the magnets Fe and FeSn, at 1.7 and 2.6 times the measured."}, "notes": ["BoltzTraP2 interpolated the bands from 5514 irreducible k-points. The sums over the Fermi surface are at 300 K, without spin–orbit coupling. The plasma frequency is Drude's, unscreened. All electrons are taken to have one mean free path λ, which isn't calculated. Correlations that make electrons heavier are left out."], "values": {"plasma_frequency_eV": 1.68, "rms_fermi_velocity_1e5_m_per_s": 2.61, "resistivity_times_mean_free_path_1e-16_ohm_m2": 50.7, "lowest_plasma_frequency_eV": 1.3, "highest_plasma_frequency_eV": 1.97, "resistivity_times_mean_free_path_along_best_axis_1e-16_ohm_m2": 41.9, "resistivity_times_mean_free_path_along_worst_axis_1e-16_ohm_m2": 70.0}, "structure": {"cell": {"a": 11.094, "b": 4.367, "c": 11.123, "beta": 117.57}, "sites": [["La", "4i", 0.1028, 0, 0.3987], ["La", "4i", 0.2902, 0, 0.8556], ["Pd", "4i", 0.4426, 0, 0.1875], ["Si", "4i", 0.0359, 0, 0.9143], ["Si", "4i", 0.3945, 0, 0.3917]], "relaxed_in": "r²SCAN", "starting_structure": "a calculated one from the Alexandria database"}, "ground_state": {"method": "r²SCAN", "program": "dft", "energy_above_hull_meV_per_atom": 8, "magnetic_order": "none"}, "notes_on_the_results": {"notes": ["The plasma frequency is 1.97 eV along b, 1.71 at 5° from c and 1.30 at 5° from the normal to the bc plane, with a root mean square of 1.68. On their own k-mesh, these sums have 0.38 states per eV and atom at the Fermi level.", "The resistivity times λ is 41.9 × 10⁻¹⁶ Ω m² along b, 47.5 along c and 70.0 normal to the bc plane, with a harmonic mean of 50.7."]}, "run_times": {"this_property": ["r²SCAN single point with band energies, 13 runs (10 atoms, 240 k-points): from 15 s (bands at 112 k-points) to 44 s (bands at 1,378 k-points) on 16 vCPUs (AMD EPYC), summing to 6.7 min.", "BoltzTraP2, band interpolation and Boltzmann transport, 4 runs (10 atoms, 6 bands): from 2 s (112 irreducible k-points) to 14 s (1,876 irreducible k-points) on 4 vCPUs (AMD EPYC), summing to 23 s.", "BoltzTraP2, band interpolation and Boltzmann transport (10 atoms, 6 bands, 5,514 irreducible k-points): 79 s on 32 vCPUs (AMD EPYC).", "Together these used 2.5 vCPU-hours."]}}